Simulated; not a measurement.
{"formula": "C6H24N4O8", "space_group": "P-1", "property": "band gap", "method": {"name": "HSE06, without phonons or spin–orbit coupling, but for the values that name the coupling", "program": "dft", "known_error": "In our tests on crystals of molecules or rare-gas atoms, HSE06's gap was 2 to 4.6 eV narrower than our G₀W₀'s and 3.8 narrower than one measured band gap, though 0.3 above one edge of absorption."}, "notes": ["HSE06's band edges were sought on its k-mesh, at points where the ground state's bands lie at or near their edges, and where its own levels pointed to a narrower gap. So a place that symmetry doesn't fix is usually taken from those bands, and is only rough.", "Coordinates of k are in the reciprocal axes of the conventional cell."], "structure": {"cell": {"a": 6.152, "b": 6.864, "c": 8.167, "alpha": 71.64, "beta": 74.62, "gamma": 84.75}, "sites": [["C", "2i", 0.0311, 0.4756, 0.1711], ["C", "2i", 0.1803, 0.6319, 0.694], ["C", "2i", 0.1931, 0.5191, 0.2676], ["H", "2i", 0.0996, 0.7644, -0.0082], ["H", "2i", 0.1013, 0.6071, 0.356], ["H", "2i", 0.155, 0.9268, 0.6466], ["H", "2i", 0.1742, 0.1399, 0.8294], ["H", "2i", 0.2485, 0.3726, 0.3484], ["H", "2i", 0.2543, 0.5358, 0.6084], ["H", "2i", 0.2417, 0.9266, 0.3639], ["H", "2i", 0.2408, 0.1023, 0.1811], ["H", "2i", 0.308, 0.3984, -0.0035], ["H", "2i", 0.3064, 0.6441, 0.7629], ["H", "2i", 0.3662, 0.7703, 0.1588], ["H", "2i", 0.3992, 0.0179, 0.7773], ["O", "2i", 0.1287, 0.8283, 0.5878], ["O", "2i", 0.2362, 0.0214, 0.7865], ["O", "2i", 0.3179, 0.9727, 0.2359], ["O", "2i", 0.3818, 0.6313, 0.1449], ["N", "2i", 0.0381, 0.3258, 0.9369], ["N", "2i", 0.1505, 0.3426, 0.0651]], "relaxed_in": "r²SCAN+rVV10", "starting_structure": "a measured one from the Crystallography Open Database"}, "values": {"band_gap_eV": 6.18, "gap_type": "indirect, but nearly direct", "valence_top_at": "zone-boundary point k = (0, 0, 0.5)", "conduction_bottom_at": "near k = (0.1, 0.25, −0.03)", "least_direct_gap_eV": 6.21, "least_direct_gap_at": "near k = (0.12, 0.22, −0.03)", "band_gap_with_spin_orbit_eV": 6.18}, "ground_state": {"method": "r²SCAN+rVV10", "program": "dft", "energy_above_hull_meV_per_atom": 176, "band_gap_eV": 4.98, "magnetic_order": "none"}, "notes_on_the_results": {"notes": ["Spin–orbit coupling doesn't change the gap in r²SCAN on this structure, and so is taken not to change HSE06's.", "The remaining notes are on the crystal's structure and ground state.", "Its volume ends 7% smaller than in the measured structure from which it began. The calculation leaves out thermal and zero-point expansion."]}, "run_times": {"this_property": ["HSE06 single point with band energies (42 atoms, 18 k-points, bands at 8 k-points): 18 s on 16 vCPUs (AMD EPYC).", "r²SCAN single point, 2 runs (42 atoms): 5 s (36 k-points) and 14 s (144 k-points) on 16 vCPUs (AMD EPYC).", "r²SCAN single point with band energies, 3 runs (42 atoms, 36 k-points): from 8 s (bands at 52 k-points) to 11 s (bands at 140 k-points) on 16 vCPUs (AMD EPYC), summing to 29 s.", "r²SCAN+SOC single point with band energies (42 atoms, 36 k-points, with a search for the band edges over many further k-points): 13 s on 16 vCPUs (AMD EPYC).", "Together these used 21 vCPU-minutes.", "Of these, the runs added for a study of the band edges with spin–orbit coupling (methods run: r²SCAN, r²SCAN+SOC) used 16 vCPU-minutes.", "A calculation may also rest on runs that weren't added for it."]}}